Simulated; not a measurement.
{"formula": "Au2Zn", "space_group": "I4/mmm", "property": "relaxed structure and formation energy", "method": {"name": "r²SCAN", "program": "dft", "known_error": "On alloys and other crystals with few anions or none in our tests, it missed measured formation enthalpies by 0.05 eV per atom and volumes by 1.5% on average. Its competing phases and elements may have used any of our builds. Put on one zero, their energies agreed within 0.13 meV per atom in nine of ten, but about one magnetic run in fifty ended in another state."}, "notes": ["DFT took every step of the relaxation. No distortion of lower symmetry was looked for, except any that an order of spins or orbitals brings, so the crystal may be unstable against one.", "The values with spin–orbit coupling rest on a further run, with no atom moved. All the others leave it out.", "The hull is built from a list of measured and predicted phases of these elements, in the same method. Most of those were relaxed by a learned potential and then loosely by DFT, which in a few left the potential's cell as it was.", "In our tests the cohesive energies of 22 transition metals missed by 0.4 eV per atom on average, and a compound carries its elements' errors in proportion.", "The states at the Fermi level are averaged over about 0.1 eV.", "The formation energy is relative to fcc Au and hcp Zn."], "caution": "Some of these results are doubtful; see the notes after them.", "values": {"formation_energy_eV_per_atom": -0.17, "energy_above_hull_meV_per_atom": 7, "cohesive_energy_eV_per_atom": 2.94, "band_gap_eV": 0.0, "states_at_fermi_level_per_eV_per_atom": 0.25, "unenhanced_sommerfeld_coefficient_mJ_per_K2_per_mol_of_atoms": 0.58, "density_g_per_cm3": 15.64, "volume_Å3_per_atom": 16.25, "magnetic_order": "none", "formation_energy_with_spin_orbit_eV_per_atom": -0.172, "band_gap_with_spin_orbit_eV": 0.0, "states_at_fermi_level_with_spin_orbit_per_eV_per_atom": 0.25, "dimensions_of_bonding": 3, "is_polar": false, "nearest_neighbours_Å": {"Au–Zn": 2.7}, "neighbours": {"Au": "4 Zn at 2.70 Å and 8 Au (4 at 2.96 and 4 at 3.01 Å)", "Zn": "8 Au at 2.70 Å and 4 Zn at 3.01 Å [distorted cuboctahedron]"}, "lowest_mixture_of_other_formulas": [{"formula": "Au5Zn3", "space_group": "Ibam", "share_of_atoms": 0.667, "formation_energy_eV_per_atom": -0.192, "structure_is_from": "the Materials Project"}, {"formula": "Au3Zn", "space_group": "Cmce", "share_of_atoms": 0.333, "formation_energy_eV_per_atom": -0.149, "structure_is_from": "the Materials Project"}], "energy_above_that_mixture_meV_per_atom": 7}, "structure": {"cell": {"a": 3.013, "c": 10.744}, "sites": [["Au", "4e", 0, 0, 0.3458], ["Zn", "2a", 0, 0, 0]], "relaxed_in": "r²SCAN", "before_relaxation": {"source": "a calculated one from the Alexandria database", "space_group": "Cmcm", "cell": {"a": 9.46, "b": 4.644, "c": 4.598}, "sites": [["Au", "8g", 0.1546, 0.2207, 0.25], ["Zn", "4c", 0, 0.7181, 0.25]]}}, "notes_on_the_results": {"notes": ["The crystal's relaxation began in space group Cmcm with 6 atoms in the primitive cell, and ended within 0.03 Å of the higher symmetry of space group I4/mmm.", "Started from a learned potential's guess instead, DFT relaxes the crystal into another form, which isn't clearly lower.", "Another structure of this formula, one built by analogy with a form of MgAu₂, in space group Immm, lies 2 meV per atom below the crystal, which counts as a tie, and has nearly the same volume.", "The relaxed crystal is itself among the listed phases, one built by analogy with a form of Au₂Be.", "No lower state came from starting with parallel spins."]}, "run_times": {"relaxation_and_ground_state": ["The learned potential PET-MAD, first guess at the structure, which DFT may not use (6 atoms): 16 s on 4 vCPUs (Intel Xeon).", "r²SCAN single point, 13 runs: from 4 s (3 atoms, 243 k-points, spin-polarised) to 11 s (6 atoms, 900 k-points) on 4 vCPUs (AMD EPYC), summing to 88 s.", "r²SCAN relaxation, 6 runs: from 8 s (3 atoms, 800 k-points, 9 steps) to 35 s (6 atoms, 420 k-points, 7 steps) on 4 vCPUs (AMD EPYC), summing to 2.0 min.", "r²SCAN relaxation, 3 runs: from 7 s (6 atoms, 900 k-points, 5 steps) to 18 s (3 atoms, 4,608 k-points, 11 steps) on 16 vCPUs (AMD EPYC), summing to 33 s.", "r²SCAN single point with band energies (3 atoms, 972 k-points, bands at 351 k-points): 6 s on 4 vCPUs (AMD EPYC).", "r²SCAN single point with density of states (3 atoms, 3,087 k-points): 9 s on 4 vCPUs (AMD EPYC).", "r²SCAN+SOC single point with density of states (3 atoms, 3,087 k-points): 10 s on 16 vCPUs (AMD EPYC).", "Together these used 28 vCPU-minutes."]}}